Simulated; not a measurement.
{"material": "HfGe₂ on Ga₂AsSb(001)", "family": "semiconductors under one contact", "design": {"semiconductor": "Ga2AsSb", "face": "(001)", "contact": "HfGe2"}, "name": "HfGe₂ on Ga₂AsSb(001)", "semiconductor": "Ga2AsSb", "semiconductor_face": "(001)", "contact": "HfGe2", "contact_structure": "C49", "contact_space_group": "Cmcm", "spin": "none, so any magnetic order is left out", "terminating_element": null, "segregated_element": null, "method": "Periodic cells of alternating semiconductor and contact, each with two interfaces and its own orientation of the contact, which takes the strain. The learned potential PET-MAD chose each cell's endings and arrangement. Our DFT code then relaxed all but the semiconductor's middle in r²SCAN (PAW, 480 eV). A barrier joins r²SCAN's Fermi level to the bulk's HSE06 band edges through the electrostatic potential in that middle, with spin–orbit coupling in the valence edge. It and the interface energy are means of the cell's two interfaces. The interface energy is against the bulk semiconductor and the strained contact, whose strain energy is the learned potential's, at the chemical potentials given, which are in the middle of any range that is left free, and against the pure element for any added atoms. That with no reservoir has each cell at the potentials that favour it least, of those that the two crystals allow with the difference between the two mixed elements held as given. A relaxation has settled once its forces are under 0.12 eV/Å and the next step promises under 0.03 eV, or once they are under 0.35 eV/Å and two steps have gained under 0.03 eV.", "check_against_measurements": {"summary": "The calculated electron barriers were compared with 84 published values, for cleanly laid metals and a few silicides on 16 semiconductors, and their difference between two semiconductors under one contact was 0.42 eV off (root mean square), or 0.38 eV without two partly finished cases. Diamond, SiC, GaN and ZnO were then set aside, as their barriers had been 0.6 to 1.2 eV off in separate checks of changing the contact, and on the other eleven it was 0.30 eV off, against 0.58 eV for predicting none, with barriers that were 0.16 eV too low on average, and nearly 0.4 eV on ZnS, ZnTe and CdTe. The difference between two contacts on one III–V crystal was worse than predicting none, and so was that between two nitrides or other such compounds on Si or Ge. On Ge, counting a later comparison, six of the seven contacts that were calculated under 0.35 eV measure 0.49 to 0.60. The ordered alloys, InAs, GaSb, AlSb, AlP, BP, BAs, BeTe, CdSe, the polar faces of CdS, compound contacts on any of these but Si and Ge, hole barriers, interface energies and the effect of changing the face are unchecked.", "properties": {"electron barrier": {"bar": "missed, with an error in a change of 0.42 eV, against a bar of 0.40 and 1.50 for predicting no change, once two partly finished cases are counted", "least_change_taken_as_resolved": "0.45 eV"}}, "failed": {"a barrier's change between two contacts on one III–V crystal": "an error in a change of 0.22 eV, against a bar of 0.40 and 0.17 for predicting no change", "a barrier's change between two nitrides or other such compounds on Si or Ge": "an error in a change of 0.36 eV, against a bar of 0.40 and 0.26 for predicting no change"}}, "notes": ["arsenic's chemical potential is against its layers as r²SCAN relaxed them, which lie much further apart than in grey arsenic", "every interface is clean and at 0 K; the search lets the outer 3 to 4 Å of each crystal mix, which for a reactive metal can take up most or all of the contact, as that may be only 11 Å thick", "the search is short and can miss the lowest arrangement, and the barriers have no image lowering or band bending", "the k-mesh is shifted to leave out the zone's centre, so states at a band's very edge aren't sampled; a negative barrier means that the Fermi level lies in the band, and its size is rough", "VASP supplied the band edges' small steps from the k-mesh to the true extrema, and the spin–orbit shift", "the two mixed elements' chemical potentials differ as the energies of formation of GaAs and GaSb do, or as nearly as the contact allows", "Ga₂AsSb is an ordered crystal, which stands for the alloy with equal parts", "a parent compound's calculated gap is 0.2 to 0.4 eV too narrow, so this crystal's is probably narrower than the real alloy's"], "caution": "Some of these results are doubtful; see the notes after them.", "electron_barrier_eV": 0.24, "hole_barrier_eV": 0.17, "hse06_band_gap_eV": 0.41, "interface_energy_J_per_m2": -0.02, "interface_energy_with_no_reservoir_J_per_m2": 0.53, "values_are": "means over the cells", "cells_without_a_result": 0, "barrier_standard_error_eV": 0.14, "barrier_standard_error_is": "from the 0.14 eV by which such a contact's cells usually scatter", "chemical_potentials_against_the_elements_eV": {"Ga": -0.2, "As": -0.63, "Sb": -0.2, "Hf": -0.72, "Ge": -0.36}, "cells": [{"contact_face": "(010)", "contact_strains_percent": [-0.4, -1.4], "area_angstrom2": 69.7, "formula": "As22Ga32Ge30Hf20Sb16", "electron_barrier_eV": 0.24, "hole_barrier_eV": 0.17, "interface_energy_J_per_m2": -0.02, "k_mesh": [4, 4, 1], "largest_force_eV_per_angstrom": 0.033, "relaxation_settled": true, "thickest_mixed_layer_angstrom": 0.0, "contact_atoms": 50, "contact_atoms_over_3.6_angstrom_from_the_semiconductors": 28, "structure_from_the_learned_potential": {"lattice_angstrom": [[8.351, 0.0, 0.0], [0.0, 8.351, 0.0], [0.812, -1.696, 38.492]], "species": ["Ge", "Ge", "Ge", "Ge", "Ge", "Ge", "Ge", "Ge", "Ge", "Ge", "Hf", "Hf", "Hf", "Hf", "Hf", "As", "As", "As", "As", "As", "Ga", "Ga", "Ga", "Ga", "Sb", "Sb", "Sb", "Sb", "Ga", "Ga", "Ga", "Ga", "As", "As", "As", "As", "Ga", "Ga", "Ga", "Ga", "Sb", "Sb", "Sb", "Sb", "Ga", "Ga", "Ga", "Ga", "As", "As", "As", "As", "Ga", "Ga", "Ga", "Ga", "Sb", "Sb", "Sb", "Sb", "Ga", "Ga", "Ga", "Ga", "As", "As", "As", "As", "Ga", "Ga", "Ga", "Ga", "Sb", "Sb", "Sb", "Sb", "Ga", "Ga", "Ga", "Ga", "As", "As", "As", "As", "As", "Hf", "Hf", "Hf", "Hf", "Hf", "Ge", "Ge", "Ge", "Ge", "Ge", "Ge", "Ge", "Ge", "Ge", "Ge", "Hf", "Hf", "Hf", "Hf", "Hf", "Ge", "Ge", "Ge", "Ge", "Ge", "Ge", "Ge", "Ge", "Ge", "Ge", "Hf", "Hf", "Hf", "Hf", "Hf"], "cartesian_positions_angstrom": [[2.117, 4.186, -16.875], [4.635, 3.366, -16.846], [6.294, 8.362, -16.842], [1.292, 1.67, -16.848], [7.953, 5.007, -16.846], [0.443, 7.528, -16.842], [3.792, 0.842, -16.843], [2.943, 6.703, -16.844], [7.14, 2.517, -16.834], [5.447, 5.853, -16.833], [2.978, 2.533, -14.726], [1.254, 5.836, -14.72], [7.973, 0.846, -14.698], [4.615, 7.521, -14.695], [6.294, 4.182, -14.619], [5.499, 1.67, -13.773], [7.083, 6.696, -13.769], [3.683, 5.025, -13.782], [0.552, 3.338, -13.772], [2.112, 8.364, -13.557], [2.379, 6.339, -11.935], [1.789, 2.004, -11.919], [6.082, 2.873, -11.693], [6.45, 5.484, -11.698], [3.952, 2.249, -10.293], [0.222, 6.117, -10.289], [4.379, 6.357, -10.247], [8.146, 2.004, -10.233], [4.209, 0.124, -8.707], [8.319, 8.235, -8.699], [0.077, 4.096, -8.642], [4.103, 4.27, -8.644], [6.262, 8.354, -7.282], [6.265, 4.179, -7.327], [2.09, 0.004, -7.331], [2.09, 4.18, -7.212], [6.257, 6.249, -5.919], [6.268, 2.109, -5.919], [2.085, 6.295, -5.902], [2.091, 2.066, -5.902], [8.351, 6.264, -4.326], [0.0, 2.088, -4.326], [4.176, 6.264, -4.326], [4.176, 2.088, -4.326], [0.0, 0.0, -2.748], [0.0, 4.176, -2.748], [4.176, 0.0, -2.748], [4.176, 4.176, -2.748], [6.264, 8.351, -1.374], [6.264, 4.176, -1.374], [2.088, 0.0, -1.374], [2.088, 4.176, -1.374], [6.264, 6.264, 0.0], [6.264, 2.088, 0.0], [2.088, 6.264, 0.0], [2.088, 2.088, 0.0], [8.351, 6.264, 1.579], [0.0, 2.088, 1.579], [4.176, 6.264, 1.579], [4.176, 2.088, 1.579], [0.0, 0.0, 3.158], [0.0, 4.176, 3.158], [4.176, 0.0, 3.158], [4.176, 4.176, 3.158], [6.264, 8.351, 4.531], [6.264, 4.176, 4.531], [2.088, 0.0, 4.531], [2.088, 4.176, 4.531], [6.141, 6.278, 5.928], [6.384, 2.072, 5.935], [1.999, 6.225, 5.899], [2.177, 2.127, 5.901], [8.249, 6.469, 7.484], [4.275, 1.883, 7.492], [4.031, 6.048, 7.532], [0.148, 2.294, 7.542], [3.407, 8.167, 8.944], [0.79, 0.168, 8.947], [8.274, 4.466, 9.164], [4.252, 3.885, 9.175], [6.27, 4.155, 10.798], [1.253, 5.714, 11.017], [4.61, 7.537, 11.018], [2.942, 2.587, 11.025], [7.932, 0.77, 11.02], [2.095, 8.329, 11.868], [5.431, 1.658, 11.946], [7.112, 6.649, 11.945], [3.749, 5.015, 11.968], [0.446, 3.288, 11.974], [3.765, 0.825, 14.082], [0.428, 7.482, 14.081], [7.932, 4.98, 14.086], [2.918, 6.673, 14.086], [4.615, 3.331, 14.089], [1.277, 1.637, 14.088], [6.273, 8.331, 14.085], [5.439, 5.829, 14.089], [7.105, 2.48, 14.091], [2.097, 4.153, 14.122], [7.945, 0.806, 16.252], [2.935, 2.479, 16.263], [1.256, 5.826, 16.261], [6.27, 4.152, 16.266], [4.599, 7.497, 16.25], [0.426, 3.313, 16.988], [3.766, 4.991, 16.99], [2.097, 8.326, 16.995], [7.104, 6.658, 16.991], [5.44, 1.644, 16.992], [7.104, 2.489, 18.747], [2.09, 4.16, 18.745], [0.421, 7.497, 18.749], [5.433, 5.834, 18.75], [3.767, 0.82, 18.751], [7.934, 4.993, 19.488], [2.927, 6.665, 19.476], [1.254, 1.651, 19.476], [6.272, 8.338, 19.489], [4.601, 3.329, 19.478]]}, "structure_relaxed_in_r2scan": {"lattice_angstrom": [[8.351, 0.0, 0.0], [0.0, 8.351, 0.0], [0.816, -1.698, 38.533]], "species": ["Ge", "Ge", "Ge", "Ge", "Ge", "Ge", "Ge", "Ge", "Ge", "Ge", "Hf", "Hf", "Hf", "Hf", "Hf", "As", "As", "As", "As", "As", "Ga", "Ga", "Ga", "Ga", "Sb", "Sb", "Sb", "Sb", "Ga", "Ga", "Ga", "Ga", "As", "As", "As", "As", "Ga", "Ga", "Ga", "Ga", "Sb", "Sb", "Sb", "Sb", "Ga", "Ga", "Ga", "Ga", "As", "As", "As", "As", "Ga", "Ga", "Ga", "Ga", "Sb", "Sb", "Sb", "Sb", "Ga", "Ga", "Ga", "Ga", "As", "As", "As", "As", "Ga", "Ga", "Ga", "Ga", "Sb", "Sb", "Sb", "Sb", "Ga", "Ga", "Ga", "Ga", "As", "As", "As", "As", "As", "Hf", "Hf", "Hf", "Hf", "Hf", "Ge", "Ge", "Ge", "Ge", "Ge", "Ge", "Ge", "Ge", "Ge", "Ge", "Hf", "Hf", "Hf", "Hf", "Hf", "Ge", "Ge", "Ge", "Ge", "Ge", "Ge", "Ge", "Ge", "Ge", "Ge", "Hf", "Hf", "Hf", "Hf", "Hf"], "cartesian_positions_angstrom": [[2.116, 4.183, -16.879], [4.634, 3.36, -16.852], [6.291, 8.357, -16.859], [1.294, 1.663, -16.854], [7.948, 5.006, -16.851], [0.437, 7.523, -16.851], [3.794, 0.844, -16.851], [2.937, 6.704, -16.856], [7.134, 2.511, -16.846], [5.45, 5.853, -16.847], [2.977, 2.557, -14.747], [1.255, 5.81, -14.743], [7.96, 0.83, -14.714], [4.622, 7.535, -14.715], [6.291, 4.184, -14.65], [5.511, 1.684, -13.782], [7.067, 6.682, -13.777], [3.672, 5.058, -13.789], [0.56, 3.306, -13.786], [2.112, 8.358, -13.535], [2.376, 6.345, -11.905], [1.814, 2.009, -11.902], [6.086, 2.879, -11.712], [6.463, 5.478, -11.714], [3.972, 2.245, -10.284], [0.219, 6.115, -10.281], [4.395, 6.361, -10.258], [8.148, 1.994, -10.253], [4.222, 0.114, -8.707], [8.313, 8.242, -8.701], [0.1, 4.081, -8.646], [4.086, 4.278, -8.646], [6.266, 8.354, -7.272], [6.268, 4.178, -7.346], [2.092, 0.003, -7.346], [2.092, 4.178, -7.197], [6.257, 6.24, -5.92], [6.27, 2.115, -5.92], [2.083, 6.301, -5.901], [2.095, 2.055, -5.901], [8.351, 6.264, -4.326], [0.0, 2.088, -4.326], [4.176, 6.264, -4.326], [4.176, 2.088, -4.326], [0.0, 0.0, -2.748], [0.0, 4.176, -2.748], [4.176, 0.0, -2.748], [4.176, 4.176, -2.748], [6.264, 8.351, -1.374], [6.264, 4.176, -1.374], [2.088, 0.0, -1.374], [2.088, 4.176, -1.374], [6.264, 6.264, 0.0], [6.264, 2.088, 0.0], [2.088, 6.264, 0.0], [2.088, 2.088, 0.0], [8.351, 6.264, 1.579], [0.0, 2.088, 1.579], [4.176, 6.264, 1.579], [4.176, 2.088, 1.579], [0.0, 0.0, 3.158], [0.0, 4.176, 3.158], [4.176, 0.0, 3.158], [4.176, 4.176, 3.158], [6.264, 8.351, 4.531], [6.264, 4.176, 4.531], [2.088, 0.0, 4.531], [2.088, 4.176, 4.531], [6.154, 6.282, 5.93], [6.375, 2.069, 5.931], [1.992, 6.213, 5.902], [2.186, 2.137, 5.902], [8.247, 6.476, 7.495], [4.281, 1.869, 7.496], [4.032, 6.054, 7.524], [0.147, 2.286, 7.526], [3.399, 8.159, 8.959], [0.789, 0.178, 8.958], [8.281, 4.452, 9.136], [4.251, 3.889, 9.14], [6.271, 4.159, 10.772], [1.22, 5.711, 11.023], [4.594, 7.556, 11.022], [2.968, 2.601, 11.024], [7.947, 0.76, 11.025], [2.095, 8.333, 11.889], [5.447, 1.653, 11.952], [7.096, 6.663, 11.952], [3.727, 5.015, 11.98], [0.466, 3.296, 11.985], [3.766, 0.822, 14.085], [0.424, 7.489, 14.084], [7.925, 4.978, 14.09], [2.918, 6.675, 14.086], [4.617, 3.336, 14.09], [1.274, 1.638, 14.088], [6.271, 8.333, 14.092], [5.436, 5.834, 14.089], [7.106, 2.479, 14.09], [2.096, 4.157, 14.115], [7.946, 0.814, 16.255], [2.933, 2.479, 16.257], [1.257, 5.835, 16.252], [6.268, 4.156, 16.264], [4.599, 7.5, 16.253], [0.426, 3.323, 16.994], [3.764, 4.994, 16.999], [2.095, 8.332, 17.008], [7.104, 6.664, 17.002], [5.438, 1.648, 17.0], [7.11, 2.483, 18.759], [2.095, 4.154, 18.76], [0.424, 7.495, 18.768], [5.435, 5.828, 18.765], [3.77, 0.814, 18.768], [7.938, 4.989, 19.51], [2.931, 6.659, 19.506], [1.255, 1.648, 19.514], [6.276, 8.333, 19.514], [4.61, 3.321, 19.511]]}}], "notes_on_the_results": {"notes": ["in cell 1 the two interfaces together are rich in the semiconductor's anions, as the search could choose among a face's endings and add atoms; a real contact with fewer to draw on could have another barrier", "a negative interface energy may mean that the two crystals gain by reacting, or may come from where a free chemical potential was put in its range. The barrier is that of the arrangements found, and another search could give a different one", "the search could add or remove atoms at the chemical potentials given, as if from a reservoir, and the interface energy includes what that gained; had the two crystals been their only source, with pure elements left over or the alloy's proportions shifted, the same cells would give 0.53 J/m², or less if those elements reacted in turn", "along (001) this ordered alloy is a stack of pure planes, and the search tried only three of each face's four endings, so which parent compound's layer meets the contact, and a surplus of up to a plane, may come from that limit or from only a slight preference"]}, "run_times": ["structure search with the learned potential PET-MAD (120 atoms): 719 s on 16 vCPUs (AMD EPYC).", "r²SCAN relaxation in our DFT code (120 atoms): 182 s on 16 vCPUs (Intel Xeon).", "r²SCAN single point in our DFT code (120 atoms): 1,296 s on 16 vCPUs (AMD EPYC)."]}